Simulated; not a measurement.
{"formula": "Mg3HgS4", "space_group": "P-43m", "property": "point defect", "of": {"defect": "interstitial H"}, "method": {"name": "DD-RSH-CAM supercell at one k-point, with the atoms held where r²SCAN left them after a search in PBEsol, and corrected for its size", "program": "VASP 6.6.1, with our DFT code for the band gap and the permittivities, and pydefect 0.10.1 for the correction", "known_error": "Hydrogen's levels were 0.13 eV from measured ones on average in eight semiconductors."}, "notes": ["Charges from +1 to −1 were calculated, in a supercell of 48 atoms whose images lie 9.9 Å apart. There, at one mean-value k-point, away from Γ, VASP relaxed ten defect structures with PBEsol, and then, with r²SCAN, the best at each charge that the defect held. A relaxation stops, often at its first step in the second functional, once it is predicted to gain under 4 meV more in the first or 8 meV in the second, and that gain is counted. One that runs out of steps may have up to 50 meV left. The size correction (after Kumagai and Oba) uses a static permittivity of 8.5.", "VASP then ran DD-RSH-CAM on four of the defect's structures and on the perfect cell, with the atoms held. Those are the states that were stable in r²SCAN or might become so, and the hybrid hasn't tested any other charge. The valence-band top is the perfect cell's highest level, moved by r²SCAN's step from its k-point to the true top, and the gap of 3.8 eV is DD-RSH-CAM's by our DFT code. These values leave out spin–orbit coupling, which narrows the ground state's gap by 0.02 eV. DD-RSH-CAM's share of exact exchange falls from 100% at short range to 22% at long range, which is the inverse of the crystal's electronic permittivity, and is half way between at 0.4 Å.", "Only its likeliest places were calculated, so a lower one may have been missed. Only the nearest neighbours are listed, so longer bonds may be left out.", "The remaining notes are on the crystal's structure and ground state.", "The gap in r²SCAN is typically 20 to 30% too narrow, by our tests."], "caution": "Some of these results are doubtful; see the notes after them.", "values": {"host_band_gap_eV": 3.81, "stable_charges": [1, -1], "transition_levels": [{"charges": "+1/-1", "above_valence_band_eV": 3.05, "below_conduction_band_eV": 0.76}]}, "structure": {"cell": {"a": 5.724}, "sites": [["Mg", "3c", 0, 0.5, 0.5], ["Hg", "1a", 0, 0, 0], ["S", "4e", 0.2587, 0.2587, 0.2587]], "relaxed_in": "r²SCAN", "starting_structure": "a calculated one, made by putting other elements into a structure from the Materials Project or the Crystallography Open Database and relaxing it with the learned potential PET-OMat"}, "ground_state": {"method": "r²SCAN", "program": "our DFT code", "energy_above_hull_meV_per_atom": 34, "magnetic_order": "none"}, "notes_on_the_results": {"notes": ["As the Fermi level rises through the gap, the defect's charge goes from +1 to −1. (+1/−1) lies 3.05 eV above the valence-band top and 0.76 eV below the conduction-band bottom. It takes more than one electron at once (negative U), and there the charge 0 lies 0.54 eV higher.", "Counting from the valence-band top, the study from r²SCAN's energies, in HSE06's gap of 3.0 eV, has (+1/−1) at 2.43 eV. That puts (+1/−1) 0.55 eV below HSE06's conduction-band bottom.", "At a charge of +1, it has 1 S at 1.37 Å, and one Hg atom has moved 0.8 Å away from it. At a charge of −1, it has 3 Mg at 2.00 Å.", "Another form of this crystal is 4 meV per atom lower, so this one may be unstable to a distortion that this supercell can't hold."]}, "run_times": {"this_property": ["Our DFT code, r²SCAN DFPT permittivity and Born charges with their ground state (8 atoms, 5×5×5 k-mesh, further k-points of its own for the field's response): 29 s on 4 vCPUs (AMD EPYC).", "Our DFT code, RPA@r²SCAN dielectric matrix at one q-point with its ground state (8 atoms, 4 k-points, 782 empty bands, 150 eV screening cutoff): 13 s on 16 vCPUs (AMD EPYC).", "Our DFT code, DD-RSH-CAM single point (8 atoms, 54 k-points): 19 s on 16 vCPUs (AMD EPYC).", "Our DFT code, DD-RSH-CAM's screened stand-in single point with band energies (8 atoms, 54 k-points, bands at 2 k-points): 31 s on 16 vCPUs (AMD EPYC).", "Our DFT code, r²SCAN single point (8 atoms, 54 k-points): 3 s on 4 vCPUs (AMD EPYC 9R45).", "Our DFT code, HSE06 single point with band energies (8 atoms, 54 k-points, bands at 2 k-points): 20 s on 16 vCPUs (AMD EPYC).", "Our DFT code, r²SCAN single point with band energies (8 atoms, 5×5×5 k-mesh, bands at 4 k-points): 5 s on 4 vCPUs (Intel Xeon 6975P-C).", "Our DFT code, r²SCAN DFPT Γ-point phonons, permittivity and Born charges with their ground state (8 atoms, 5×5×5 k-mesh, further k-points of its own for the field's response): 23 s on 16 vCPUs (AMD EPYC).", "pydefect, finite-size charge corrections, 19 runs: 2 to 3 s each on 4 vCPUs, summing to 40 s.", "Its runs, timed or not, include those on the perfect crystal, and the semilocal search for the defect's structures."]}}